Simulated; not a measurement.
{"formula": "La6Mg23As", "space_group": "Fm-3m", "property": "relaxed structure and formation energy", "method": {"name": "r²SCAN", "program": "dft", "known_error": "On alloys and other crystals with few anions or none in our tests, it missed measured formation enthalpies by 0.05 eV per atom and volumes by 1.5% on average. Its competing phases and elements may have used any of our builds. Put on one zero, their energies agreed within 0.13 meV per atom in nine of ten, but about one magnetic run in fifty ended in another state."}, "notes": ["A learned potential took the relaxation's first steps, and DFT finished it. No distortion of lower symmetry was looked for, except any that an order of spins or orbitals brings, so the crystal may be unstable against one.", "The hull is built from a list of measured and predicted phases of these elements, in the same method. Most of those were relaxed by a learned potential and then loosely by DFT, which in a few left the potential's cell as it was.", "The states at the Fermi level are averaged over about 0.1 eV.", "A label such as Mg1 counts that element's sites, in the structure's order.", "The formation energy is relative to double hcp La, hcp Mg and black As (not its usual form).", "Our list of phases has no other structure of this formula, so none was compared."], "values": {"formation_energy_eV_per_atom": -0.248, "energy_above_hull_meV_per_atom": 0, "cohesive_energy_eV_per_atom": 2.44, "band_gap_eV": 0.0, "states_at_fermi_level_per_eV_per_atom": 0.68, "unenhanced_sommerfeld_coefficient_mJ_per_K2_per_mol_of_atoms": 1.6, "density_g_per_cm3": 3.1, "volume_Å3_per_atom": 26.21, "magnetic_order": "none", "dimensions_of_bonding": 3, "is_polar": false, "nearest_neighbours_Å": {"Mg–Mg": 2.99, "La–As": 3.03}, "neighbours": {"La": "1 As at 3.03 Å and 12 Mg (4 at 3.57, 4 at 3.61 and 4 at 3.72 Å)", "Mg1": "8 Mg at 3.11 Å [cube]", "Mg2": "8 Mg (4 at 2.99 and 4 at 3.19 Å) and 4 La at 3.72 Å [icosahedron]", "Mg3": "10 Mg (7 at 3.11 to 3.19 and 3 at 3.59 Å) and 3 La at 3.57 Å", "Mg4": "9 Mg (3 at 2.99, 3 at 3.17 and 3 at 3.20 Å) and 3 La at 3.61 Å [icosahedron]", "As": "6 La at 3.03 Å [AsLa₆ octahedron]"}, "lowest_mixture_of_other_formulas": [{"formula": "LaMg3", "space_group": "Fm-3m", "share_of_atoms": 0.473, "formation_energy_eV_per_atom": -0.152, "structure_is_from": "the Materials Project"}, {"formula": "La2Mg17", "space_group": "P6_3/mmc", "share_of_atoms": 0.461, "formation_energy_eV_per_atom": -0.093, "structure_is_from": "the Materials Project"}, {"formula": "LaAs", "space_group": "Fm-3m", "share_of_atoms": 0.067, "formation_energy_eV_per_atom": -1.838, "structure_is_from": "the Materials Project"}], "energy_above_that_mixture_meV_per_atom": -10}, "structure": {"cell": {"a": 14.652}, "sites": [["La", "24e", 0.2935, 0, 0], ["Mg", "4a", 0, 0, 0], ["Mg", "24d", 0, 0.25, 0.25], ["Mg", "32f", 0.1226, 0.1226, 0.1226], ["Mg", "32f", 0.3272, 0.3272, 0.3272], ["As", "4b", 0.5, 0.5, 0.5]], "relaxed_in": "r²SCAN", "before_relaxation": {"source": "a guess, made by putting other elements into another crystal's structure, and relaxing or resizing it with learned potentials", "space_group": "Fm-3m", "cell": {"a": 14.602}, "sites": [["La", "24e", 0.2943, 0, 0], ["Mg", "4a", 0, 0, 0], ["Mg", "24d", 0, 0.25, 0.25], ["Mg", "32f", 0.1213, 0.1213, 0.1213], ["Mg", "32f", 0.3274, 0.3274, 0.3274], ["As", "4b", 0.5, 0.5, 0.5]]}}, "notes_on_the_results": {"notes": ["The relaxed crystal is itself among the listed phases, one built by analogy with a form of Ce₆Mg₂₃As.", "No lower state came from starting with parallel or opposed spins."]}, "run_times": {"relaxation_and_ground_state": ["The learned potential PET-MAD, first guess at the structure, which DFT may not use (30 atoms): 11 s on 4 vCPUs (AMD EPYC).", "r²SCAN single point, 2 runs (30 atoms): 36 s (4×4×4 k-mesh, light settings) and 46 s (16 k-points, spin-polarised) on 4 vCPUs (Intel Xeon).", "r²SCAN single point, 8 runs: from 12 s (30 atoms, 5×5×5 k-mesh) to 62 s (60 atoms, 32 k-points, spin-polarised, light settings) on 16 vCPUs, summing to 4.6 min.", "r²SCAN relaxation (30 atoms, 4×4×4 k-mesh, 4 steps): 36 s on 16 vCPUs (Intel Xeon).", "r²SCAN single point with band energies (30 atoms, 4×4×4 k-mesh, bands at 32 k-points): 29 s on 16 vCPUs (Intel Xeon).", "Together these used 97 vCPU-minutes."]}}